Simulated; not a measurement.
{"material": "amorphous Zr₄₅Hf₃₇La₁₈ oxynitride with 37% N", "family": "amorphous high-κ oxides", "design": {"base": "Zr", "second": "Hf", "second_percent": 37, "third": "La", "third_percent": 18, "fourth": null, "fourth_percent": 0, "nitrogen": 37}, "nominal_atomic_percent": {"Hf": 14.17, "La": 6.89, "N": 22.83, "O": 38.88, "Zr": 17.23}, "method": "One cell of this glass, which learned potentials quenched from the melt and DFT then relaxed. One cell's values scatter about the glass's. Springs kept the hot anions from pairing. So fast a quench leaves more disorder than a real glass has, and the composition may really crystallise or unmix. VASP then calculated the cells in r²SCAN+rVV10 at one k-point, without spin. A cell counts as relaxed if no force is over 0.15 eV/Å. A learned potential proposes how the ions follow a strain or a field, and directions in which it slides are pinned. That can leave one cell's modulus a fifth too high. The moduli are Voigt's averages, an upper bound. Neighbours are counted within 1.32 times the cation's usual distance to its three nearest anions, and their means are over the cations. The mean bond length averages each kind of bond's median. The formation energy is from the elements' crystals and molecules, whose runs had their own cutoff and k-meshes, with no correction. The electrons' responses are plain r²SCAN's. The spectrum is of independent electrons on a finer mesh, with the empty bands raised by HSE06's shift. Tauc's line is fitted where α is 30,000 to 200,000 per cm, and no gap is given where it ends well below the cells' lowest transitions. The index is at 633 nm, from ε∞ in a finite field, with that spectrum's dispersion.", "check_against_measurements": {"summary": "Against measurements on dense films and bulk glasses of oxides and oxynitrides, this method's mean error, and its root-mean-square error in a change, were: density 1% low and 5% (45 cases); Young's modulus 18% low and 21% (29 cases); index 1% high and 3% (34 cases); dielectric constant κ 3% low and 37% (76 cases); Tauc gap 13% low and 23% (31 cases, and 1 with no value). Over amorphous materials of all sorts, they were 1% high and 2% for 50 bond lengths, and 1% high and 13% for 53 coordination numbers. No formation energy or thermal conductivity was compared.", "properties": {"density": {"bar": "met", "least_change_taken_as_resolved": "12%"}, "Young's modulus": {"bar": "missed, with an error in a change of 21% (23% among films), against a bar of 11% and 64% for predicting no change", "least_change_taken_as_resolved": "26%"}, "refractive index": {"bar": "missed, with an error in a change of 4.1% among films, against a bar of 3.5% and 19% for predicting no change", "least_change_taken_as_resolved": "7%"}, "dielectric constant κ": {"bar": "missed, with an error in a change of 37% (45% among films), against a bar of 15% and 90% for predicting no change", "least_change_taken_as_resolved": "57%"}, "Tauc gap": {"bar": "missed, with an error in a change of 23%, against a bar of 9% and 39% for predicting no change", "least_change_taken_as_resolved": "26%"}, "mean bond length": {"bar": "missed, with an error in a change of 2.7% among films, against a bar of 2% and 22% for predicting no change", "least_change_taken_as_resolved": "4%"}, "mean coordination number": {"bar": "missed, with an error in a change of 13% (15% among films), against a bar of 10% and 69% for predicting no change", "least_change_taken_as_resolved": "17%"}}}, "known_limit": "In the comparison with measurements, five of nine films with much La or Zr had a calculated κ of 1.6 to 1.8 times the measured one, though two of LaLuO₃ had a third too little. So a rise in κ that comes from adding either may not be real.", "atoms_in_the_cell": {"Hf": 14, "La": 7, "N": 23, "O": 40, "Zr": 18}, "density_g_per_cm3": 7.11, "youngs_modulus_gpa": 122.489, "mean_coordination": 6.026, "mean_bond_length_angstrom": 2.222, "formation_energy_ev_per_atom": -2.914, "static_dielectric_constant": 25.806, "refractive_index": 2.399, "tauc_gap_ev": 3.492, "bulk_modulus_gpa": 127.066, "shear_modulus_gpa": 45.728, "electronic_dielectric_constant": 5.422, "hse06_gap_between_levels_at_gamma_ev": 3.577, "failures": [], "structure_from_the_learned_potential": {"cubic_cell_side_angstrom": 11.248, "positions_angstrom": {"Hf": [[0.203, 2.61, 2.534], [9.93, 8.502, 9.827], [8.95, 5.1, 6.336], [8.757, 0.071, 3.569], [2.129, 3.727, 7.844], [3.727, 10.644, 11.07], [4.516, 1.519, 6.21], [7.472, 10.658, 9.045], [6.352, 7.265, 7.902], [10.028, 3.233, 8.629], [0.12, 5.869, 4.374], [3.405, 6.485, 6.641], [0.379, 6.595, 7.349], [0.806, 2.059, 10.555]], "La": [[3.158, 6.762, 10.108], [3.433, 0.258, 3.223], [0.672, 8.894, 2.056], [9.256, 9.09, 6.454], [5.853, 3.892, 8.76], [8.123, 7.412, 3.514], [0.357, 1.233, 6.012]], "N": [[2.328, 0.652, 10.354], [10.45, 3.526, 10.666], [2.771, 2.418, 6.459], [7.713, 9.64, 4.185], [9.731, 3.707, 1.996], [6.155, 8.932, 9.135], [1.668, 7.383, 5.789], [1.135, 10.523, 7.137], [4.526, 8.247, 6.807], [4.211, 4.884, 0.405], [11.235, 9.541, 11.009], [10.015, 6.773, 5.8], [3.073, 9.337, 9.546], [6.836, 10.76, 7.033], [0.666, 2.556, 8.417], [4.069, 10.8, 6.172], [10.531, 6.8, 2.697], [8.099, 0.938, 10.348], [5.595, 6.497, 3.03], [7.492, 1.615, 4.402], [1.111, 4.457, 3.131], [10.162, 5.155, 8.096], [2.114, 5.853, 8.188]], "O": [[1.214, 5.931, 0.39], [1.285, 4.596, 5.925], [9.478, 0.058, 5.626], [5.325, 0.128, 9.762], [9.977, 4.364, 4.687], [6.145, 2.35, 7.085], [1.65, 10.133, 4.099], [7.44, 4.768, 4.878], [4.16, 4.953, 5.566], [9.976, 10.297, 2.228], [6.029, 2.774, 11.121], [3.811, 4.154, 3.058], [8.096, 3.628, 9.446], [4.652, 9.465, 3.823], [2.6, 7.094, 2.571], [10.871, 0.591, 9.829], [8.181, 4.998, 0.362], [5.787, 10.093, 0.806], [7.103, 7.849, 6.082], [4.812, 7.574, 0.516], [8.361, 9.53, 10.866], [1.982, 3.072, 0.857], [8.456, 7.536, 8.612], [10.16, 1.742, 3.782], [7.452, 7.32, 1.324], [7.356, 5.413, 7.644], [8.13, 1.079, 1.68], [1.645, 1.845, 3.888], [9.91, 6.725, 10.763], [4.442, 2.107, 4.369], [0.105, 8.22, 8.428], [4.37, 1.089, 1.093], [6.583, 6.339, 10.161], [3.003, 9.715, 1.509], [3.514, 3.283, 9.314], [4.754, 6.01, 8.267], [9.307, 10.084, 8.506], [9.166, 2.802, 6.796], [6.774, 4.036, 2.422], [11.17, 1.263, 1.053]], "Zr": [[7.835, 1.307, 6.296], [10.528, 5.495, 1.08], [6.464, 0.82, 0.425], [5.55, 4.763, 3.992], [4.293, 8.075, 2.415], [6.203, 5.563, 1.008], [8.657, 3.005, 0.228], [8.494, 3.321, 3.619], [1.154, 10.418, 9.258], [3.889, 2.87, 0.019], [6.599, 8.444, 11.134], [9.801, 11.101, 0.257], [2.603, 3.549, 4.628], [2.294, 9.463, 5.858], [5.98, 9.535, 5.438], [2.518, 5.152, 1.768], [4.551, 9.923, 8.176], [8.538, 5.698, 9.604]]}}, "structure_relaxed_by_dft": {"cubic_cell_side_angstrom": 11.237, "positions_angstrom": {"Hf": [[0.248, 2.638, 2.501], [9.885, 8.47, 9.825], [8.939, 5.18, 6.296], [8.751, 0.088, 3.581], [2.109, 3.734, 7.823], [3.727, 10.621, 11.052], [4.519, 1.494, 6.24], [7.4, 10.642, 9.059], [6.344, 7.203, 7.888], [10.035, 3.269, 8.544], [0.194, 5.949, 4.392], [3.41, 6.457, 6.612], [0.374, 6.62, 7.368], [0.791, 2.063, 10.491]], "La": [[3.186, 6.695, 10.098], [3.455, 0.245, 3.23], [0.679, 8.904, 2.055], [9.246, 9.124, 6.475], [5.842, 3.854, 8.79], [8.12, 7.361, 3.526], [0.366, 1.217, 5.978]], "N": [[2.285, 0.639, 10.413], [10.49, 3.677, 10.574], [2.779, 2.406, 6.469], [7.737, 9.618, 4.192], [9.762, 3.783, 2.011], [6.134, 8.881, 9.116], [1.659, 7.343, 5.745], [1.106, 10.497, 7.111], [4.55, 8.19, 6.787], [4.183, 4.891, 0.42], [11.197, 9.535, 11.0], [10.033, 6.838, 5.787], [3.043, 9.334, 9.521], [6.836, 10.754, 7.023], [0.66, 2.51, 8.356], [4.062, 10.759, 6.154], [10.562, 6.862, 2.702], [8.061, 0.91, 10.38], [5.572, 6.441, 3.027], [7.49, 1.64, 4.421], [1.119, 4.472, 3.15], [10.158, 5.188, 8.041], [2.111, 5.873, 8.169]], "O": [[1.269, 5.978, 0.411], [1.312, 4.584, 5.925], [9.483, 0.08, 5.614], [5.241, 0.115, 9.651], [10.01, 4.437, 4.695], [6.137, 2.365, 7.084], [1.633, 10.135, 4.103], [7.47, 4.848, 4.819], [4.154, 4.929, 5.531], [10.026, 10.361, 2.243], [5.945, 2.787, 11.075], [3.816, 4.07, 3.025], [8.131, 3.551, 9.413], [4.704, 9.46, 3.809], [2.575, 7.091, 2.659], [10.845, 0.59, 9.803], [8.16, 4.914, 0.354], [5.824, 10.128, 0.69], [7.125, 7.8, 6.075], [4.804, 7.586, 0.544], [8.347, 9.478, 10.872], [1.899, 3.032, 0.905], [8.429, 7.5, 8.639], [10.163, 1.778, 3.752], [7.445, 7.249, 1.322], [7.359, 5.369, 7.658], [8.074, 1.063, 1.755], [1.655, 1.834, 3.848], [9.898, 6.703, 10.761], [4.45, 2.079, 4.399], [0.093, 8.254, 8.429], [4.35, 1.079, 1.111], [6.56, 6.273, 10.146], [3.036, 9.687, 1.524], [3.417, 3.302, 9.359], [4.744, 5.937, 8.235], [9.249, 10.069, 8.536], [9.176, 2.83, 6.73], [6.775, 3.98, 2.427], [10.834, 1.496, 0.919]], "Zr": [[7.83, 1.333, 6.308], [10.566, 5.531, 1.083], [6.463, 0.88, 0.501], [5.561, 4.69, 3.981], [4.289, 8.044, 2.449], [6.215, 5.489, 1.007], [8.82, 2.955, 0.211], [8.548, 3.346, 3.633], [1.113, 10.382, 9.254], [3.834, 2.871, 0.068], [6.594, 8.384, 11.115], [9.758, 11.063, 0.25], [2.62, 3.521, 4.621], [2.267, 9.436, 5.839], [6.007, 9.504, 5.445], [2.538, 5.19, 1.826], [4.517, 9.887, 8.167], [8.54, 5.638, 9.62]]}}, "run_times": ["melt and quench on the learned potential PET-MAD-S 1.6 (with VASP's single points, to correct its pressure), 6 runs (99 to 102 atoms): 7,377 to 8,803 s each on 4 vCPUs (AMD EPYC).", "r²SCAN+rVV10 relaxation in VASP, 6 runs (99 to 102 atoms): 685 to 5,084 s each on 16 vCPUs (AMD EPYC).", "r²SCAN response to a field in VASP, 4 runs (99 to 102 atoms): 2,117 to 4,347 s each on 16 vCPUs (AMD EPYC, Intel Xeon).", "r²SCAN+rVV10 force constants in VASP, 4 runs (99 to 102 atoms): 835 to 1,243 s each on 16 vCPUs (AMD EPYC, Intel Xeon).", "r²SCAN+rVV10 elastic constants in VASP, 6 runs (99 to 102 atoms): 977 to 2,740 s each on 16 vCPUs (AMD EPYC).", "HSE06 levels in VASP, 4 runs (99 to 102 atoms): 394 to 688 s each on 16 vCPUs (AMD EPYC).", "r²SCAN optical spectrum in VASP, 4 runs (99 to 102 atoms): 1,211 to 1,497 s each on 16 vCPUs (AMD EPYC)."]}